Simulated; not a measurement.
{"formula": "BaAu2P4", "space_group": "Fddd", "property": "lattice thermal conductivity", "of": {"temperature_K": 600}, "method": {"name": "the phonons' Boltzmann equation with three-phonon, four-phonon and isotope scattering, and wave-like tunnelling between branches, on forces from r²SCAN", "program": "The DFT code, phono3py 4.13 and FourPhonon 1.3, with our own scripts for the force constants", "known_error": "In our test of r²SCAN near 300 K on 44 crystals that are bonded in three dimensions, it lay typically 13% above single crystals' measured values and 50% above polycrystals', and one in ten was off by a factor of 2."}, "notes": ["The conductivity is a mean over directions, for the perfect lattice as it is at 0 K, whether or not that survives to this temperature.", "The force constants were fitted to the forces in 100 randomly displaced supercells, with Born charges found by perturbation theory with r²SCAN.", "The strongest bonds set the cubic forces' share, which says little of a loosely held atom.", "The carriers' medians are weighted by the heat that each mode carries, and that of the free path needn't be the product of the other two. These medians follow whichever modes still carry the heat, so more scattering can raise them.", "The carriers' speed along a direction is only its part that way, and the figures that name no direction are of the mean.", "Branches are counted from the lowest at each wavevector.", "The phonons' mesh has 540 wavevectors, and a listed mode's share of the heat is that of all its equivalent wavevectors together. The modes nearest Γ also stand for the longer waves that the mesh misses, so their shares, and those of the lowest frequencies, depend on the mesh. The four-phonon rates are sampled at random, so the lifetime and share of a mode that is scattered mostly that way can be far off.", "Tunnelling between branches is in the conductivity, and is left out of the shares of the heat and of the medians.", "The grains' walls are taken to scatter every phonon. The values by axis within one grain have the bulk crystal's tunnelling.", "Wavevectors q are in the reciprocal axes of the conventional cell.", "The values leave out spin–orbit coupling."], "caution": "The crystal's structure or ground state is in some doubt; see the notes after the results.", "structure": {"origin_choice": 2, "cell": {"a": 6.456, "b": 9.061, "c": 22.313}, "sites": [["Ba", "8a", 0.125, 0.125, 0.125], ["Au", "16g", 0.125, 0.125, 0.2892], ["P", "32h", 0.0638, 0.0116, 0.546]], "relaxed_in": "r²SCAN", "starting_structure": "a measured one from the Crystallography Open Database"}, "values": {"conductivity_W_per_m_K": 1.5, "conductivity_by_axis_W_per_m_K": {"a": 2.0, "b": 2.2, "c": 0.35}, "isotopically_pure_conductivity_W_per_m_K": 1.5, "conductivity_in_100_nm_grains_W_per_m_K": 1.4, "conductivity_by_axis_within_one_100_nm_grain_W_per_m_K": {"a": 1.9, "b": 2.1, "c": 0.29}, "frequency_below_which_heat_is_carried_in_100_nm_grains_cm-1": {"50%": 111, "90%": 230}, "percent_of_heat_by_the_lowest_three_branches_in_100_nm_grains": 20, "lattice_thermal_diffusivity_mm2_per_s": 0.87, "isochoric_heat_capacity_MJ_per_m3_K": 1.73, "heat_carriers": {"median_free_path_nm": 4.3, "median_speed_km_per_s": 1.8, "median_lifetime_ps": 2.1, "percent_of_heat_capacity_that_carries_half_the_heat": 7.2}, "heat_carriers_along_the_best_direction": {"median_speed_km_per_s": 1.7, "median_lifetime_ps": 2.1, "percent_of_heat_capacity_that_carries_half_the_heat": 4.1}, "heat_carriers_along_the_worst_direction": {"median_speed_km_per_s": 1.2, "median_lifetime_ps": 9.1, "percent_of_heat_capacity_that_carries_half_the_heat": 0.15}, "frequency_below_which_heat_is_carried_cm-1": {"50%": 109, "90%": 230}, "percent_of_heat_by_frequency_cm-1": {"0 to 25": 14, "25 to 50": 16, "50 to 75": 8, "75 to 100": 8, "100 to 125": 12, "125 to 150": 7, "150 to 175": 6, "175 to 200": 7, "200 to 225": 11, "225 to 250": 7, "over 250": 4}, "percent_of_heat_by_branch": {"1": 7, "2": 9, "3": 7, "4": 3, "5": 2, "6": 2, "7 to 42": 70}, "modes_that_carry_the_most_heat": [{"branch": 3, "at": "q = (0, 0, 1/3)", "equivalent_wavevectors": 2, "frequency_cm-1": 13, "speed_km_per_s": 2.6, "lifetime_ps": 42, "percent_of_heat": 1.5}, {"branch": 1, "at": "q = (1/9, 1/5, 1/3)", "equivalent_wavevectors": 8, "frequency_cm-1": 13, "speed_km_per_s": 1.7, "lifetime_ps": 12, "percent_of_heat": 0.8}, {"branch": 3, "at": "q = (0, 1/5, 0)", "equivalent_wavevectors": 2, "frequency_cm-1": 23, "speed_km_per_s": 2.7, "lifetime_ps": 12, "percent_of_heat": 0.8}, {"branch": 1, "at": "q = (0, 1/5, 1/3)", "equivalent_wavevectors": 4, "frequency_cm-1": 13, "speed_km_per_s": 1.7, "lifetime_ps": 20, "percent_of_heat": 0.8}, {"branch": 2, "at": "q = (1/9, 1/5, 1/3)", "equivalent_wavevectors": 8, "frequency_cm-1": 16, "speed_km_per_s": 1.7, "lifetime_ps": 12, "percent_of_heat": 0.8}, {"branch": 2, "at": "q = (1/9, 1/5, 0)", "equivalent_wavevectors": 4, "frequency_cm-1": 12, "speed_km_per_s": 1.7, "lifetime_ps": 20, "percent_of_heat": 0.7}, {"branch": 1, "at": "q = (1/9, 0, 1/3)", "equivalent_wavevectors": 4, "frequency_cm-1": 12, "speed_km_per_s": 1.6, "lifetime_ps": 21, "percent_of_heat": 0.6}, {"branch": 2, "at": "q = (0, 1/5, 1/3)", "equivalent_wavevectors": 4, "frequency_cm-1": 21, "speed_km_per_s": 2.2, "lifetime_ps": 9.1, "percent_of_heat": 0.6}], "heat_capacity_weighted_anharmonic_linewidth_percent_of_frequency": 3.0, "that_linewidth_without_four_phonon_scattering_percent": 1.8, "cubic_forces_at_classical_thermal_displacements_percent_of_harmonic": 26, "four_phonon_percent_of_heat_carrying_phonons_scattering": 20, "tunnelling_percent_of_conductivity": 16}, "ground_state": {"method": "r²SCAN", "program": "dft", "energy_above_hull_meV_per_atom": 0, "magnetic_order": "none"}, "notes_on_the_results": {"notes": ["The conductivity would be 27% higher without four-phonon scattering, and 2% lower in the relaxation-time approximation.", "Our own correction for the longest sound waves, which phono3py's mesh samples poorly, gives 3% of the conductivity.", "Tunnelling isn't calculated again for the mean values without four-phonon scattering, with one isotope of each element and in grains, but is held at 0.24 W/(m K).", "By the fitted force constants, the lowest optical mode at Γ is 21 cm⁻¹, moving the atoms mostly along b, with 67% of its kinetic energy on Au and 25% on P; and the lowest mode of the waves that double the cell, at the zone-boundary point q = (0, 0, 1), is 12 cm⁻¹, moving the atoms mostly along b, with 56% of its kinetic energy on Au, 25% on Ba and 19% on P. Under 40 cm⁻¹ the fit can be off by tens of cm⁻¹, and can hide a weak instability.", "A separate calculation of its harmonic spectrum, by frozen waves, found no imaginary mode at its own wavevectors.", "The remaining notes are on the crystal's structure and ground state.", "In r²SCAN, a gap as narrow as this crystal's is often half the real one, or less."]}, "run_times": {"this_property": ["Drawing of randomly displaced supercells: 2 s on 4 vCPUs (AMD EPYC).", "r²SCAN single point, 102 runs: from 10 s (42 atoms, 2×2×2 k-mesh) to 41 s (70 atoms, 12 k-points) on 16 vCPUs (AMD EPYC), summing to 33 min.", "r²SCAN single point, 2 runs (42 atoms, 6 k-points): 32 to 33 s each on 4 vCPUs (AMD EPYC).", "r²SCAN DFPT permittivity and Born charges with their ground state (14 atoms, 96 k-points, 280-point k-mesh for the density and further k-points of its own for the field's response): 66 s on 16 vCPUs (AMD EPYC).", "phono3py and FourPhonon, phonon Boltzmann transport with three-phonon scattering and randomly sampled four-phonon processes, after a fit of force constants to given forces (14 atoms, 540 three-phonon q-points): 4.4 min on 16 vCPUs (AMD EPYC).", "Together these used 10 vCPU-hours."]}}